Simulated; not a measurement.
{"formula": "Sc4Nb2In3N3", "space_group": "C2/c", "property": "plasma frequency and Fermi velocity", "method": {"name": "r²SCAN", "program": "The DFT code and BoltzTraP2 26.3.1", "known_error": "In our tests on 28 metals, its plasma frequencies missed the measured ones by 13% in the median and were mostly too high, most of all in the magnets Fe and FeSn, at 1.7 and 2.6 times the measured."}, "notes": ["BoltzTraP2 interpolated the bands from 9042 irreducible k-points. The sums over the Fermi surface are at 300 K, without spin–orbit coupling. The plasma frequency is Drude's, unscreened. All electrons are taken to have one mean free path λ, which isn't calculated. Correlations that make electrons heavier are left out."], "structure": {"cell": {"a": 9.715, "b": 5.651, "c": 14.728, "beta": 102.52}, "sites": [["Sc", "8f", 0.1113, 0.0803, 0.0836], ["Sc", "8f", 0.221, 0.0849, 0.4164], ["Nb", "8f", 0.0581, 0.418, 0.9265], ["In", "4e", 0, 0.8942, 0.25], ["In", "8f", 0.1567, 0.4248, 0.2497], ["N", "4c", 0.25, 0.25, 0], ["N", "8f", 0.0848, 0.2446, 0.4999]], "relaxed_in": "r²SCAN", "starting_structure": "a calculated one from the Open Quantum Materials Database"}, "values": {"plasma_frequency_eV": 2.65, "rms_fermi_velocity_1e5_m_per_s": 4.29, "resistivity_times_mean_free_path_1e-16_ohm_m2": 32.4, "lowest_plasma_frequency_eV": 1.08, "highest_plasma_frequency_eV": 3.25, "resistivity_times_mean_free_path_along_best_axis_1e-16_ohm_m2": 22.2, "resistivity_times_mean_free_path_along_worst_axis_1e-16_ohm_m2": 150}, "ground_state": {"method": "r²SCAN", "program": "dft", "energy_above_hull_meV_per_atom": 47, "magnetic_order": "none"}, "notes_on_the_results": {"notes": ["The plasma frequency is 3.25 eV along b, 3.06 along a and 1.08 normal to the ab plane, with a root mean square of 2.65. On their own k-mesh, these sums have 0.24 states per eV and atom at the Fermi level.", "The resistivity times λ is 22.2 × 10⁻¹⁶ Ω m² along b, 24.5 along a and 150 normal to the ab plane, with a harmonic mean of 32.4."]}, "run_times": {"this_property": ["r²SCAN single point with band energies, 20 runs (24 atoms, 120 k-points): from 25 s (bands at 61 k-points) to 3.1 min (bands at 1,130 k-points) on 16 vCPUs, summing to 36 min.", "BoltzTraP2, band interpolation and Boltzmann transport, 5 runs (24 atoms): from 3 s (6 bands, 61 irreducible k-points) to 45 s (8 bands, 3,094 irreducible k-points) on 4 vCPUs (Intel Xeon), summing to 62 s.", "BoltzTraP2, band interpolation and Boltzmann transport (24 atoms, 8 bands, 9,042 irreducible k-points): 5.2 min on 32 vCPUs (AMD EPYC).", "Together these used 12 vCPU-hours."]}}